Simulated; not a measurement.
{"formula": "CaAg2HgBr6", "space_group": "R3", "property": "effective masses", "method": {"name": "r²SCAN+rVV10 without spin–orbit coupling or phonons, as the bare bands' conductivity masses, averaged over each edge's carriers at 300 K", "program": "The DFT code and BoltzTraP2 26.3.1", "known_error": "In our tests against HSE06 with spin–orbit coupling, r²SCAN's mean masses were 8% off for the electrons of 12 semiconductors and 13% off for the holes of nine, which were mostly too light."}, "notes": ["A carrier's mass is the harmonic mean over directions.", "The distance to the next band is the least at one k-point, among the states within 0.1 eV of the edge.", "Spin–orbit coupling on its heavy atoms can change the masses markedly.", "Spin–orbit coupling splits a degenerate valence top, and can make the holes' density-of-states mass lighter.", "The remaining notes are on the crystal's structure and ground state.", "r²SCAN+rVV10 puts Cu's and Ag's filled d levels too high, so such a compound's gap is typically 1 to 2 eV too narrow, and can close."], "values": {"electron_mass_mₑ": 0.39, "electron_masses_by_direction_mₑ": {"in the ab plane": 0.37, "along c": 0.44}, "electron_density_of_states_mass_mₑ": 0.37, "effective_density_of_conduction_states_at_300_K_per_cm3": 5.6e+18, "conduction_bottom_at": "Γ", "distance_to_the_next_conduction_band_eV": 2.05, "hole_mass_mₑ": 1.7, "hole_masses_by_direction_mₑ": {"in the ab plane": 1.9, "along c": 1.4}, "hole_density_of_states_mass_mₑ": 4.9, "effective_density_of_valence_states_at_300_K_per_cm3": 2.8e+20, "valence_top_at": "Γ", "distance_to_the_next_valence_band_eV": 0.0}, "structure": {"cell": {"a": 7.112, "c": 19.467}, "sites": [["Ag", "3a", 0, 0, 0], ["Ag", "3a", 0, 0, 0.4985], ["Ca", "3a", 0, 0, 0.6895], ["Hg", "3a", 0, 0, 0.1928], ["Br", "9b", 0.0017, 0.6891, 0.0976], ["Br", "9b", 0.0136, 0.3469, 0.2616]], "relaxed_in": "r²SCAN+rVV10", "starting_structure": "a calculated one from the Alexandria database"}, "ground_state": {"method": "r²SCAN+rVV10", "program": "dft", "energy_above_hull_meV_per_atom": 40, "magnetic_order": "none"}, "notes_on_the_results": {"notes": ["Two bands meet at the valence top, to within 5 meV."]}, "run_times": {"this_property": ["r²SCAN+rVV10 single point with band energies, 3 runs (10 atoms, 50 k-points): from 12 s (bands at 40 k-points) to 13 s (bands at 1 k-point) on 4 vCPUs, summing to 38 s.", "r²SCAN+rVV10 single point with band energies, 4 runs (10 atoms, 50 k-points): from 10 s (bands at 320 k-points) to 43 s (bands at 280 k-points) on 16 vCPUs, summing to 1.8 min.", "BoltzTraP2, band interpolation and Boltzmann transport (10 atoms, 3 bands, 560 irreducible k-points): 22 s on 4 vCPUs (AMD EPYC).", "Together these used 33 vCPU-minutes."]}}